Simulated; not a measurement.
{"formula": "Ba4BiI5", "space_group": "Immm", "property": "relaxed structure and formation energy", "method": {"name": "r²SCAN+rVV10", "program": "our DFT code"}, "notes": ["The values with spin–orbit coupling rest on a further run, with no atom moved. All the others leave it out. In our tests on six compounds, our DFT code and VASP differed by 0.01 eV per atom on average in the coupling's effect on the formation energy.", "The hull is built from a list of measured and predicted phases of these elements, in the same method. Most of those were relaxed by a learned potential and then loosely by DFT, which in a few left the potential's cell as it was.", "Without spin–orbit coupling, which lowers free atoms of Tl, Pb, Bi and Po, the cohesive energy is too high.", "A label such as Ba1 counts that element's sites, in the structure's order.", "The formation energy is relative to bcc Ba, rhombohedral Bi and solid I₂.", "Without spin–orbit coupling, the gap in r²SCAN+rVV10 of a compound of Pb, Bi or Po can be far wider than the real one, as it is in PbTe and Bi₂Te₃.", "With spin–orbit coupling a gap in r²SCAN+rVV10 is usually too narrow, so it needn't be nearer the real one than the gap without."], "structure": {"cell": {"a": 5.192, "b": 9.325, "c": 19.942}, "sites": [["Ba", "4g", 0, 0.2546, 0], ["Ba", "4i", 0, 0, 0.3204], ["Bi", "2c", 0.5, 0.5, 0], ["I", "2b", 0, 0.5, 0.5], ["I", "8l", 0, 0.2423, 0.172]], "relaxed_in": "r²SCAN+rVV10", "before_relaxation": {"source": "a calculated one from the Alexandria database", "space_group": "C2/m", "cell": {"a": 22.059, "b": 5.145, "c": 9.988, "beta": 108.12}, "sites": [["Ba", "4i", 0.1672, 0, 0.1206], ["Ba", "4i", 0.4974, 0, 0.7557], ["Bi", "2a", 0, 0, 0], ["I", "2c", 0, 0, 0.5], ["I", "4i", 0.3304, 0, 0.6459], ["I", "4i", 0.3322, 0, 0.1264]]}}, "values": {"formation_energy_eV_per_atom": -1.855, "energy_above_hull_meV_per_atom": 35, "cohesive_energy_eV_per_atom": 3.73, "band_gap_eV": 1.46, "gap_is_direct": true, "least_direct_gap_eV": 1.46, "density_g_per_cm3": 4.79, "volume_Å3_per_atom": 48.28, "magnetic_order": "none", "formation_energy_with_spin_orbit_eV_per_atom": -1.838, "band_gap_with_spin_orbit_eV": 1.04, "least_direct_gap_with_spin_orbit_eV": 1.04, "dimensions_of_bonding": 3, "is_polar": false, "nearest_neighbours_Å": {"Ba–I": 3.43, "Ba–Bi": 3.46}, "neighbours": {"Ba1": "4 I (2 at 3.43 and 2 at 3.52 Å) and 2 Bi at 3.46 Å [BaI₄, with angles of 89, 95 and 176°]", "Ba2": "6 I (4 at 3.54 and 2 at 3.72 Å) and 1 Bi at 3.58 Å [distorted BaI₆ trigonal prism]", "Bi": "6 Ba (4 at 3.46 and 2 at 3.58 Å) [octahedron, angles 83 to 97°]", "I1": "4 Ba at 3.52 Å", "I2": "4 Ba (1 at 3.43, 2 at 3.54 and 1 at 3.72 Å)"}, "lowest_mixture_of_other_formulas": [{"formula": "BaI2", "space_group": "Pnma", "share_of_atoms": 0.6, "formation_energy_eV_per_atom": -2.096, "structure_is_from": "the Materials Project"}, {"formula": "Ba2BiI", "space_group": "R-3m", "share_of_atoms": 0.4, "formation_energy_eV_per_atom": -1.581, "structure_is_from": "OQMD"}], "energy_above_that_mixture_meV_per_atom": 35}, "notes_on_the_results": {"notes": ["DFT reaches this structure both by itself and after a learned potential has taken the relaxation's first steps. No distortion of lower symmetry was looked for, except any that an order of spins or orbitals brings, so the crystal may be unstable against one.", "The crystal's relaxation began in space group C2/m with 10 atoms in the primitive cell, and ended within 0.03 Å of the higher symmetry of space group Immm.", "Through its 4 I, Ba1 shares an edge with 1 Ba, and corners with 10 Ba (Ba–I–Ba 91 to 180°). Through its 6 I, Ba2 shares edges with 6 Ba, and corners with 6 Ba (Ba–I–Ba 91 to 145°). That count leaves out Bi.", "No other structure of this formula was found to lie lower.", "No moments survive from a start with parallel spins.", "The band gap is direct, at Γ."], "on_the_method": {"known_error": "On compounds with a large volume per atom in our tests, it missed measured formation enthalpies by 0.06 eV per atom and volumes by 1.7% on average. Its competing phases and elements may have used any of our builds. Put on one zero, their energies agreed within 0.13 meV per atom in nine of ten, but about one magnetic run in fifty ended in another state."}}, "run_times": {"relaxation_and_ground_state": ["The learned potential PET-MAD, first guess at the structure, which DFT may not use (10 atoms): 13 s on 4 vCPUs (Intel Xeon).", "Our DFT code, r²SCAN+rVV10 single point, 3 runs (10 atoms): from 11 s (15 k-points) to 26 s (20 k-points, spin-polarised) on 4 vCPUs (Intel Xeon), summing to 63 s.", "Our DFT code, r²SCAN+rVV10 relaxation, 4 runs (10 atoms): from 7 s (24 k-points, 2 steps) to 22 s (24 k-points, 8 steps) on 16 vCPUs (Intel Xeon), summing to 57 s.", "Our DFT code, r²SCAN+rVV10 relaxation (10 atoms, 15 k-points, 2 steps): 14 s on 4 vCPUs (Intel Xeon).", "Our DFT code, r²SCAN+rVV10 single point with band energies (10 atoms, 24 k-points, bands at 74 k-points): 24 s on 16 vCPUs (Intel Xeon).", "Our DFT code, r²SCAN+rVV10 single point with band energies (10 atoms, 24 k-points, bands at 5 k-points): 17 s on 4 vCPUs (Intel Xeon).", "Our DFT code, r²SCAN+rVV10+SOC single point with band energies, 2 runs (10 atoms, 15 k-points): 14 s (bands at 8 k-points) and 18 s (with a search for the band edges over many further k-points) on 16 vCPUs (Intel Xeon).", "Together these used 37 vCPU-minutes."]}}